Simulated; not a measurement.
{"formula": "GaTaVO6", "space_group": "P4_2nm", "property": "relaxed structure and formation energy", "method": {"name": "r²SCAN+U (U = 1 eV on V)", "program": "dft", "known_error": "On oxides and halides with a U in our tests, it missed measured formation enthalpies by 0.03 eV per atom and volumes by 1% on average. Its competing phases and elements may have used any of our builds. Put on one zero, their energies agreed within 0.13 meV per atom in nine of ten, but about one magnetic run in fifty ended in another state."}, "notes": ["A learned potential took the relaxation's first steps, and DFT finished it. No distortion of lower symmetry was looked for, except any that an order of spins or orbitals brings, so the crystal may be unstable against one.", "The values with spin–orbit coupling rest on a further run, with no atom moved and the spins started along c. All the others leave it out.", "The hull is built from a list of measured and predicted phases of these elements, in the same method. Most of those were relaxed by a learned potential and then loosely by DFT, which in a few left the potential's cell as it was.", "The energies of the metals with a U, and of O₂, F₂ and Cl₂, each have a shift that is fitted to measured formation enthalpies.", "A label such as O1 counts that element's sites, in the structure's order.", "Our list of phases has no other structure of this formula, so none was compared.", "In our tests on six oxides and oxyhalides of Ti or V with one d electron, the gap in r²SCAN with a U was 0.1 to 0.7 eV too narrow in three, but about 0.8 too wide in the three whose measured gaps are only 0.1 to 0.2 eV.", "r²SCAN+U can choose the wrong magnetic order, or give one to a crystal that really has none.", "A U can give moments to a compound with one d electron that really has none, as it does the metal SrVO₃, and VO₂, whose ions really pair."], "caution": "Some of these results are doubtful; see the notes after them.", "structure": {"cell": {"a": 4.572, "c": 9.018}, "sites": [["Ga", "2a", 0, 0, 0], ["Ta", "2a", 0, 0, 0.3376], ["V", "2a", 0, 0, 0.6691], ["O", "4c", 0.1942, 0.1942, 0.8315], ["O", "4c", 0.1977, 0.1977, 0.5008], ["O", "4c", 0.2057, 0.2057, 0.1681]], "relaxed_in": "r²SCAN+U (U = 1 eV on V)", "before_relaxation": {"source": "a calculated one from the Alexandria database", "space_group": "P4_2nm", "cell": {"a": 4.638, "c": 9.127}, "sites": [["Ga", "2a", 0, 0, 0], ["Ta", "2a", 0, 0, 0.3373], ["V", "2a", 0, 0, 0.6692], ["O", "4c", 0.1948, 0.1948, 0.8321], ["O", "4c", 0.1966, 0.1966, 0.5002], ["O", "4c", 0.2042, 0.2042, 0.1693]]}}, "values": {"formation_energy_eV_per_atom": -2.656, "energy_above_hull_meV_per_atom": 23, "band_gap_eV": 1.57, "gap_is_direct": true, "least_direct_gap_eV": 1.57, "density_g_per_cm3": 7.0, "volume_Å3_per_atom": 10.48, "magnetic_order": "antiferromagnetic", "kind_of_order_is_decided_in_this_method": true, "net_moment_μB_per_formula_unit": 0.0, "formation_energy_with_spin_orbit_eV_per_atom": -2.655, "band_gap_with_spin_orbit_eV": 1.55, "dimensions_of_bonding": 3, "is_polar": true, "nearest_neighbours_Å": {"V–O": 1.9, "Ta–O": 1.95, "Ga–O": 1.96}, "neighbours": {"Ga": "6 O (2 at 1.96, 2 at 1.97 and 2 at 2.02 Å) [GaO₆ octahedron, angles 79 to 99°]", "Ta": "6 O (2 at 1.95, 2 at 1.98 and 2 at 2.03 Å) [TaO₆ octahedron, angles 82 to 98°]", "V": "6 O (2 at 1.90, 2 at 1.93 and 2 at 1.98 Å) [VO₆ octahedron, angles 80 to 99°]", "O1": "1 V at 1.93 Å, 1 Ga at 1.97 Å and 1 Ta at 1.98 Å", "O2": "1 Ta at 1.95 Å, 1 Ga at 1.96 Å and 1 V at 1.98 Å", "O3": "1 V at 1.90 Å, 1 Ga at 2.02 Å and 1 Ta at 2.03 Å"}, "shortest_distances_of_other_pairs_Å": {"Ga–V": 2.98, "Ta–V": 2.99, "Ga–Ta": 3.05}, "lowest_mixture_of_other_formulas": [{"formula": "GaTaO4", "space_group": "P2/c", "share_of_atoms": 0.667, "formation_energy_eV_per_atom": -2.786, "structure_is_by_analogy": true}, {"formula": "VO2", "space_group": "P2_1/c", "share_of_atoms": 0.333, "formation_energy_eV_per_atom": -2.465, "structure_is_from": "our own calculations"}], "energy_above_that_mixture_meV_per_atom": 23}, "notes_on_the_results": {"notes": ["Through its 6 O, Ga shares edges with 1 Ta and 1 V, and corners with 4 Ta and 4 V. Through its 6 O, Ta shares edges with 1 Ga and 1 V, and corners with 4 Ga and 4 V. Through its 6 O, V shares edges with 1 Ga and 1 Ta, and corners with 4 Ga and 4 Ta.", "The formation energy is relative to α-Ga, bcc Ta, V's fitted energy and O₂'s fitted energy.", "Occupations of the d shells' natural orbitals, out of 1 for each spin, with U = 1 eV on V: V, majority 0.98, 0.35, 0.30, 0.23, 0.21 and minority 0.30, 0.29, 0.18, 0.17, 0.09.", "The electrons with a U may settle in several states, and this is the lowest that a search found in this cell.", "The band gap is direct, at R."]}, "run_times": {"relaxation_and_ground_state": ["The learned potential PET-OMat, first guess at the structure, which DFT may not use (18 atoms): 10 s on 4 vCPUs (Intel Xeon).", "r²SCAN+U single point, 11 runs: from 11 s (18 atoms, 75 k-points, light settings) to 42 s (18 atoms, 192 k-points, spin-polarised) on 4 vCPUs (AMD EPYC), summing to 4.2 min.", "r²SCAN+U single point, 4 runs (spin-polarised): from 15 s (18 atoms, 192 k-points) to 20 s (36 atoms, 32 k-points, light settings) on 16 vCPUs (AMD EPYC), summing to 71 s.", "r²SCAN+U search for the lowest filling of the orbitals, 2 runs (18 atoms, 18 k-points, spin-polarised, light settings): 12 to 75 s each on 4 vCPUs (AMD EPYC).", "r²SCAN+U relaxation (18 atoms, 75 k-points, spin-polarised, 6 steps): 19 s on 16 vCPUs (AMD EPYC).", "r²SCAN+U single point with band energies, 2 runs (18 atoms, 192 k-points, spin-polarised): 28 s (bands at 25 k-points) and 30 s (bands at 88 k-points) on 16 vCPUs (AMD EPYC).", "r²SCAN+U single point with band energies (18 atoms, 36 k-points, bands at 14 k-points, spin-polarised): 29 s on 4 vCPUs (AMD EPYC).", "r²SCAN+U+SOC single point with band energies (18 atoms, 36 k-points, bands at 14 k-points): 43 s on 16 vCPUs (AMD EPYC).", "Together these used 76 vCPU-minutes."]}}